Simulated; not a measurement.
{"formula": "La6MgGe2S14", "space_group": "P3", "property": "phonon spectrum", "method": {"name": "harmonic phonons by finite displacements in r²SCAN", "program": "The DFT code for the forces and phonopy 4.13 for the interpolation, with our own scripts for the force constants and sums", "known_error": "In our tests of r²SCAN on insulators without moments, the highest optical frequency at Γ, without any longitudinal shift, was typically 1.3% from the measured one (91 crystals) and the entropy at 298 K 1.2% (62), with nine in ten within about 6 and 4%, but one soft polar mode was 30% too low."}, "notes": ["The force constants are from frozen waves at 4 distinct wavevectors, on a superlattice that is at least 11 Å across.", "The LO–TO splitting is from Born charges and ε∞ found by perturbation theory with r²SCAN.", "The optical frequencies at Γ are without the shift of the longitudinal modes.", "The sums over the modes are given whether or not the crystal survives to each temperature, and leave out anharmonicity and thermal expansion.", "An instability between the calculated wavevectors could be missed, as could a weak one to a uniform strain.", "The Debye temperature is that of a Debye spectrum with the same mean frequency, and can lie far from the usual one, which rests on the sound waves.", "The dispersion's lines are in the reciprocal axes of the conventional cell, and run from Γ up to the wave that doubles the primitive cell. A point with * is interpolated, which is least sure for the lowest branches, and can make a real mode imaginary. At ζ = 0 the longitudinal modes have their shift for that direction.", "The remaining notes are on the crystal's structure and ground state.", "The gap in r²SCAN is typically 20 to 30% too narrow, by our tests."], "structure": {"cell": {"a": 10.406, "c": 5.838}, "sites": [["La", "3d", 0.1244, 0.357, 0], ["La", "3d", 0.3565, 0.2312, 0.4929], ["Mg", "1a", 0, 0, 0.7607], ["Ge", "1b", "1/3", "2/3", 0.4169], ["Ge", "1c", "2/3", "1/3", 0.9077], ["S", "1b", "1/3", "2/3", 0.7895], ["S", "1c", "2/3", "1/3", 0.2812], ["S", "3d", 0.0865, 0.2443, 0.5237], ["S", "3d", 0.1092, 0.5885, 0.2673], ["S", "3d", 0.244, 0.1601, -0.0004], ["S", "3d", 0.5216, 0.1087, 0.7606]], "relaxed_in": "r²SCAN", "starting_structure": "a calculated one from the Alexandria database"}, "values": {"has_imaginary_modes": false, "highest_frequency_cm-1": 438, "optical_frequencies_at_gamma_cm-1": [53, 74, 74, 80, 80, 84, 87, 87, 92, 105, 105, 107, 107, 111, 118, 118, 122, 123, 123, 135, 144, 149, 149, 157, 161, 161, 168, 168, 174, 174, 179, 179, 181, 190, 195, 205, 205, 208, 208, 209, 214, 214, 221, 226, 246, 246, 246, 248, 257, 257, 258, 264, 264, 270, 283, 283, 307, 307, 363, 364, 370, 370, 385, 385, 423, 427], "highest_longitudinal_frequency_at_gamma_cm-1": 438, "frequencies_at_zone_boundary_cm-1": {"M": [43, 44, 50, 53, 69, 74, 78, 79, 83, 88, 88, 92, 95, 99, 103, 103, 110, 114, 120, 122, 126, 130, 133, 138, 147, 150, 158, 162, 167, 170, 172, 174, 175, 178, 181, 184, 193, 196, 203, 206, 207, 208, 214, 215, 218, 219, 225, 243, 245, 247, 251, 255, 259, 265, 265, 272, 283, 288, 291, 306, 318, 363, 364, 370, 384, 387, 389, 423, 427], "L": [63, 65, 67, 70, 73, 74, 77, 80, 84, 86, 89, 96, 99, 101, 104, 110, 118, 123, 123, 125, 127, 133, 143, 144, 149, 152, 157, 159, 162, 164, 164, 167, 170, 177, 182, 187, 193, 196, 200, 202, 203, 212, 214, 215, 218, 229, 239, 242, 244, 248, 251, 258, 261, 270, 274, 276, 283, 288, 290, 297, 298, 365, 366, 375, 376, 378, 379, 428, 432], "A": [64, 64, 69, 69, 75, 75, 81, 81, 81, 83, 92, 99, 99, 101, 104, 104, 107, 125, 126, 126, 131, 131, 142, 143, 143, 155, 157, 157, 164, 164, 168, 168, 168, 179, 186, 186, 191, 192, 198, 198, 206, 213, 213, 217, 217, 228, 236, 249, 249, 254, 258, 259, 259, 270, 274, 274, 277, 287, 287, 297, 297, 365, 366, 374, 374, 379, 379, 429, 432]}, "dispersion_cm-1": {"(ζ, 0, 0)": {"ζ = 0": [0, 0, 0, 53, 74, 74, 80, 80, 84, 87, 87, 92, 105, 106, 107, 107, 111, 118, 121, 121, 123, 123, 135, 144, 149, 152, 157, 161, 165, 168, 170, 174, 179, 179, 181, 184, 190, 195, 205, 206, 208, 208, 209, 214, 218, 221, 226, 246, 246, 248, 256, 257, 258, 261, 264, 270, 283, 283, 288, 307, 323, 363, 364, 370, 384, 385, 390, 423, 427], "ζ = 1/4*": [25, 27, 43, 54, 69, 72, 77, 79, 81, 87, 90, 93, 101, 103, 105, 105, 111, 116, 119, 122, 124, 126, 134, 141, 150, 152, 155, 162, 166, 168, 173, 174, 176, 179, 181, 184, 191, 196, 205, 206, 207, 208, 212, 215, 218, 220, 225, 244, 246, 249, 253, 256, 259, 263, 265, 270, 284, 286, 289, 307, 321, 363, 364, 370, 384, 386, 390, 423, 427], "ζ = 1/2": [43, 44, 50, 53, 69, 74, 78, 79, 83, 88, 88, 92, 95, 99, 103, 103, 110, 114, 120, 122, 126, 130, 133, 138, 147, 150, 158, 162, 167, 170, 172, 174, 175, 178, 181, 184, 193, 196, 203, 206, 207, 208, 214, 215, 218, 219, 225, 243, 245, 247, 251, 255, 259, 265, 265, 272, 283, 288, 291, 306, 318, 363, 364, 370, 384, 387, 389, 423, 427]}, "(ζ, ζ, 0)": {"ζ = 0": [0, 0, 0, 53, 74, 74, 80, 80, 84, 87, 87, 92, 105, 106, 107, 107, 111, 118, 121, 121, 123, 123, 135, 144, 149, 152, 157, 161, 165, 168, 170, 174, 179, 179, 181, 184, 190, 195, 205, 206, 208, 208, 209, 214, 218, 221, 226, 246, 246, 248, 256, 257, 258, 261, 264, 270, 283, 283, 288, 307, 323, 363, 364, 370, 384, 385, 390, 423, 427], "ζ = 1/3*": [45, 55, 55, 56, 61, 61, 82, 83, 84, 87, 89, 91, 97, 98, 99, 104, 112, 114, 115, 123, 124, 131, 134, 136, 146, 150, 158, 163, 167, 170, 173, 174, 174, 178, 182, 184, 194, 196, 202, 207, 207, 208, 214, 216, 217, 219, 225, 243, 245, 246, 250, 252, 259, 264, 267, 272, 288, 289, 290, 311, 311, 363, 364, 370, 385, 388, 388, 423, 427], "ζ = 1/2": [43, 44, 50, 53, 69, 74, 78, 79, 83, 88, 88, 92, 95, 99, 103, 103, 110, 114, 120, 122, 126, 130, 133, 138, 147, 150, 158, 162, 167, 170, 172, 174, 175, 178, 181, 184, 193, 196, 203, 206, 207, 208, 214, 215, 218, 219, 225, 243, 245, 247, 251, 255, 259, 265, 265, 272, 283, 288, 291, 306, 318, 363, 364, 370, 384, 387, 389, 423, 427]}, "(0, 0, ζ)": {"ζ = 0": [0, 0, 0, 55, 74, 74, 80, 80, 85, 87, 87, 92, 105, 105, 107, 107, 112, 118, 118, 122, 123, 123, 144, 149, 149, 155, 161, 161, 164, 168, 168, 174, 174, 179, 179, 190, 193, 196, 205, 205, 208, 208, 209, 214, 214, 222, 238, 246, 246, 248, 254, 257, 257, 264, 264, 270, 283, 283, 288, 307, 307, 363, 364, 370, 370, 385, 385, 426, 438], "ζ = 1/4*": [39, 41, 64, 65, 69, 71, 78, 79, 83, 87, 87, 93, 100, 103, 104, 109, 116, 119, 124, 124, 128, 129, 144, 146, 148, 152, 157, 160, 164, 164, 167, 169, 172, 178, 184, 185, 190, 195, 202, 208, 209, 209, 210, 212, 215, 224, 238, 245, 250, 252, 253, 258, 260, 263, 269, 272, 280, 283, 293, 301, 302, 363, 366, 371, 372, 381, 383, 427, 435], "ζ = 1/2": [64, 64, 69, 69, 75, 75, 81, 81, 81, 83, 92, 99, 99, 101, 104, 104, 107, 125, 126, 126, 131, 131, 142, 143, 143, 155, 157, 157, 164, 164, 168, 168, 168, 179, 186, 186, 191, 192, 198, 198, 206, 213, 213, 217, 217, 228, 236, 249, 249, 254, 258, 259, 259, 270, 274, 274, 277, 287, 287, 297, 297, 365, 366, 374, 374, 379, 379, 429, 432]}}, "density_of_states": {"bin_width_cm-1": 25, "percent_of_modes": [0, 1, 7, 10, 10, 8, 11, 8, 10, 6, 9, 6, 2, 0, 5, 4, 0, 3]}, "mean_frequency_cm-1": 196, "mean_frequency_by_element_cm-1": {"La": 108, "Mg": 229, "Ge": 213, "S": 228}, "debye_temperature_of_the_mean_frequency_K": 375, "widest_gap_cm-1": 40, "branch_groups": [{"branches": 61, "range_cm-1": [0, 323], "kinetic_energy_percent": {"S": 59, "La": 29}}, {"branches": 6, "range_cm-1": [363, 390], "kinetic_energy_percent": {"S": 78, "Ge": 21}}, {"branches": 2, "range_cm-1": [423, 438], "kinetic_energy_percent": {"S": 70, "Ge": 30}}], "zero_point_energy_meV_per_atom": 36.4, "vibrational_free_energy_meV_per_atom": {"50 K": 36, "100 K": 33, "200 K": 16, "298 K": -12, "600 K": -137, "1000 K": -362}, "vibrational_entropy_J_per_K_mol_atoms": {"50 K": 3.0, "100 K": 9.9, "200 K": 22.2, "298 K": 30.9, "600 K": 47.5, "1000 K": 60.1}, "isochoric_heat_capacity_J_per_K_mol_atoms": {"50 K": 6.2, "100 K": 14.1, "200 K": 20.8, "298 K": 22.8, "600 K": 24.4, "1000 K": 24.7}, "isochoric_specific_heat_at_298_K_J_per_g_K": 0.362, "mean_on_site_force_constant_N_per_m": {"La": 114, "Mg": 81, "Ge": 268, "S": 112}, "rms_displacement_along_one_axis_at_298_K_Å": {"La": 0.088, "Mg": 0.1, "Ge": 0.086, "S": 0.094}, "rms_displacement_along_one_axis_at_0_K_Å": {"La": 0.037, "Mg": 0.059, "Ge": 0.04, "S": 0.053}, "rms_displacement_by_axis_at_298_K_Å": {"La": {"c": 0.091, "perpendicular to c": 0.086}, "Mg": {"c": 0.116, "perpendicular to c": 0.092}, "Ge": {"c": 0.076, "perpendicular to c": 0.09}, "S": {"c": 0.094, "perpendicular to c": 0.094}}}, "ground_state": {"method": "r²SCAN", "program": "dft", "energy_above_hull_meV_per_atom": 0, "magnetic_order": "none"}, "notes_on_the_results": {"notes": ["The zone's boundary is listed only where a wave doubles the cell. The softest mode there has 71% of its kinetic energy on La and 20% on S, and moves the atoms mostly perpendicular to c. La moves furthest."]}, "run_times": {"this_property": ["r²SCAN single point (23 atoms, 48 k-points): 83 s on 4 vCPUs (Intel Xeon).", "r²SCAN single point, 207 runs: from 15 s (23 atoms, 48 k-points) to 2.1 min (46 atoms, 24 k-points) on 16 vCPUs, summing to 2.8 h.", "r²SCAN DFPT permittivity and Born charges with their ground state (23 atoms, 36 k-points, further k-points of its own for the field's response): 32 s on 16 vCPUs (AMD EPYC).", "phonopy, phonon spectrum and thermal properties from given force constants (23 atoms): 6 s on 4 vCPUs (AMD EPYC).", "phonopy, phonon density of states from given force constants (23 atoms): 3 s on 4 vCPUs (AMD EPYC).", "phonopy, phonon dispersion from given force constants (23 atoms): 2 s on 4 vCPUs (AMD EPYC).", "Together these used 46 vCPU-hours."]}}